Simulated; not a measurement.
{"formula": "TaSe2", "space_group": "P6_3/mmc", "property": "orbital make-up of the electronic states", "method": {"name": "r²SCAN+rVV10, with Löwdin's projections of the states", "program": "our DFT code", "known_error": "In our tests on 61 crystals, our DFT code and VASP agreed within 0.05 eV on a centre and 1 point on a share nine times in ten, but another choice of orbitals often changes a share by 10 to 60% of itself, and typically moves a centre by 0.1 eV, or by 0.3 for an early metal's d and 0.7 for a metal's p."}, "notes": ["Our DFT code projects the states on free atoms' orbitals, made orthogonal by Löwdin's method, and our own script averages over energy, so counts and shares are approximate.", "A shell's centre is the mean energy of the middle 80% of its filled states, over all its element's atoms, and its marks are the means around their 10% and 90% points. Its count includes its share of the bonds, so a formally empty shell has one too.", "Energies are from the Fermi level, and states are counted down to −17 eV. A shell may have gaps between its marks, so its centre is a mean and needn't be a level. Weight in a distant band can pull a mark far out, and the centre too.", "Densities of states are of both spins, and are converged to about 5%, except beside narrow peaks and in dips. Those at the Fermi level are averaged over about 0.1 eV, so beside a steep edge they take in its tail.", "The rest of the states lies in shells that aren't named, such as most elements' outer s, or in no orbital, as between the atoms. Most metals' empty p shells aren't projected on, so their neighbours' counts and shares take in part of that weight.", "These states are calculated without spin–orbit coupling, which would split Se 4p and Ta 5d.", "The remaining notes are on the crystal's structure and ground state.", "The magnetic orders were compared without spin–orbit coupling, which is strong on Ta, and can change which is lowest.", "r²SCAN+rVV10 can give a metal moments that are too large, or that the real one lacks, and can choose the wrong order."], "values": {"filled_shells": {"Ta 5d": {"electrons_per_atom": 3.9, "centre_eV": null, "lower_mark_eV": null, "upper_mark_eV": -0.5}, "Se 4p": {"electrons_per_atom": 4.3, "centre_eV": -3.53, "lower_mark_eV": -5.6, "upper_mark_eV": -1.5}}, "states_at_the_fermi_level_per_eV_per_atom": 0.44, "mean_states_per_eV_per_atom_in_ranges_from_the_fermi_level": {"−1.5 to 0 eV": 0.35, "−0.3 to 0 eV": 0.35, "0 to 0.3 eV": 0.53, "0 to 1.5 eV": 0.36}, "shares_at_the_fermi_level_percent": {"Ta 5d": 73, "Se 4p": 22, "the rest": 5}, "states_at_the_fermi_level_per_eV_per_atom_of_its_element": {"Ta 5d": 0.98, "Se 4p": 0.15}}, "structure": {"cell": {"a": 3.47, "c": 25.371}, "sites": [["Ta", "2a", 0, 0, 0], ["Ta", "2b", 0, 0, 0.25], ["Se", "4f", "1/3", "2/3", 0.0646], ["Se", "4f", "1/3", "2/3", 0.6848]], "relaxed_in": "r²SCAN+rVV10", "starting_structure": "a calculated one from the Materials Project"}, "ground_state": {"method": "r²SCAN+rVV10", "program": "our DFT code", "energy_above_hull_meV_per_atom": 9, "magnetic_order": "antiferromagnetic"}, "notes_on_the_results": {"notes": ["Part of Ta 5d lies far down, among the s bands, which pull its lower mark down to −9.1 eV, and can pull its centre too, which comes out at −3.33 eV, so neither is given as a value.", "Within 1.5 eV of the Fermi level the density of states, per eV and atom and averaged over about 0.1 eV, is highest (0.59) at +0.25 eV. It stays above half of that from −0.78 to +0.58 eV. Within 1.5 eV of the Fermi level it is lowest (0.16) at +0.80 eV.", "The remaining notes are on the crystal's structure and ground state.", "The crystal lies 9 meV per atom above another structure of this formula, a measured one (COD 2310532) in space group P6_3/mmc too but with its atoms arranged differently."]}, "run_times": {"this_property": ["Our DFT code, r²SCAN+rVV10 single point with density of states (48 atoms, 90 k-points, 342-point k-mesh for the density of states, spin-polarised): 13 min on 16 vCPUs (AMD EPYC)."]}}